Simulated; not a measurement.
{"film": "amorphous In–Zn oxide (In:Zn = 2:1)", "defect": "one added H", "method": "Plane-wave PAW DFT in VASP 6.6.1, with the potentials In_d, Ga_d_GW, Zn, O and H, at 450 eV, in a periodic amorphous cell of about 72 metal atoms, made self-consistent at the one k-point (¼, ¼, ¼). Each run begins with a rough one in PBEsol, which in a charged cell gives a BRMIX warning, as it starts from neutral atoms. Every run is a single point at a structure that r²SCAN relaxed in our DFT code, in a cell that a learned potential had quenched. A defect's structure is a minimum from a search about one site. It needn't be the lowest there, nor its charge the stable one. The cell has one defect for about 100 O, and a uniform background cancels any charge. Its O are matched to the perfect film's by the least movement, which also names any vacant site, and a distance from the defect is from the nearest of that site and its H. The O K edge is the absorption of X-rays by one O's 1s electron, in the dipole approximation, as the mean of three polarisations. The cell is made self-consistent, without spin, with a whole 1s electron or half of one taken from that O and from the cell, in the meta-GGA r²SCAN or LAK. With that density held, the empty levels are found at four special k-points. A line's energy is its level, plus the cost in total energy of the whole hole in the same functional, plus one constant for each method, which puts crystalline ZnO's highest peak at 537.6 eV, the median of seven published spectra, which span 1.1 eV. Lines are Gaussians, 1 eV wide at half height, and there are no vibrations or excitations of a second electron. Everything is for 528 to 548 eV. The edge is where the cross-section first reaches 0.25 Mb, the mean energy is weighted by it, and a peak is a maximum that stands out by 3% of the highest. An initial-state shift is the depth of r²SCAN's 1s level with no hole, less the mean in the perfect cell. For that, the levels of the half of the atoms that lie furthest from the defect are aligned with the perfect cell's. The O is the hydroxyl's, or at a vacancy the one within 4 Å whose level the vacancy changes most, up or down. It's compared with the O at the same site of the perfect film. A film's spectrum would be the mean over all its O. The initial-state shifts aren't corrected for the charged defect's periodic images or background. In, Ga and Zn count as bonded to O within 2.65, 2.35 and 2.5 Å, and to H within 2.45, 2.2 and 2.25, and H to O within 1.3.", "film's_making": "The film is modelled by 8 cubic, periodic and stoichiometric cells of 168 atoms, with no surface and no hydrogen of their own. A learned potential cooled each from a melt, at 30 K/ps from 1,900 to 700 K, at no pressure. Most compositions were cooled more slowly, but those like this one then tend to crystallise. r²SCAN relaxed the cells to zero pressure, though a cube keeps a shear stress of about 1 GPa, and aged them: it put a vacancy (neutral, and +2) or a proton at each O, or a hydride beside each metal atom, relaxed, undid that and relaxed again, and kept any form that was over 0.04 eV lower with no O–O or metal–metal bond. A wider search can still find lower ones. A sputtered or ALD film isn't made so, and its structure may differ.", "known_errors": "At three sites in r²SCAN with a whole hole, a 3×3×3 mesh in place of the four k-points changed the cross-section by 1% on average, and moved the edge and peaks by at most 0.1 eV, though a faint peak can come or go. No larger cell was tried, and no second code has repeated a spectrum.", "lab_check": "Six measured peaks of crystalline β-Ga₂O₃, In₂O₃ and Mg(OH)₂ were compared with our nearest ones. On the scale that we had fixed beforehand, from the highest peaks of ZnO and MgO, r²SCAN's with a whole hole were 1.0 eV off on average, or 30% of the peaks' spacing, which misses our bar of 15%. That matched different peaks of MgO, so after seeing the spectra we set the scale here on ZnO alone. On it the miss is 0.5 eV (15%) with a whole hole in either functional, which is no fresh test. Half a hole does as well on the oxides, but gives no separate first peak in the hydroxide. The heights weren't checked, and we found no measured spectrum of a film like these or of a defect.", "series": "O K edges: added H atoms in amorphous In–Zn oxide (In:Zn = 2:1)", "cell": {"name": "cell 6, site 154", "atoms_with_no_defect": "In48 Zn24 O96", "side_Å": 13.01, "film's_density_g/cm³": 6.48}, "charge": "+1", "hydrogen_is": "a hydroxyl", "atoms_within_4_Å_of_the_defect_or_described_below,_by_their_numbers_in_this_cell,_xyz_in_Å": "H 168: 0.00 0.00 0.00; O 151: -0.81 0.15 0.61; O 122: 1.39 -0.37 -0.49; In 2: 1.75 -1.59 1.12; In 24: -1.89 -1.64 1.01; In 32: 0.04 0.92 2.55; Zn 52: -2.48 1.25 -0.10; O 146: 1.08 2.27 1.33; In 30: 2.47 1.51 -0.11; O 81: 0.00 -2.81 0.94; O 100: 0.34 0.26 -3.18; In 43: 2.14 -0.69 -2.42; O 154: 1.27 -0.79 2.95; O 96: 1.32 2.68 -1.52; O 149: -3.33 0.02 1.18; O 85: -1.89 2.92 -0.74; In 40: 0.03 3.57 -0.03; O 102: -3.10 0.34 -1.81; Zn 71: -1.68 0.61 -3.17; O 150: -2.31 -2.74 -0.75; Zn 67: 0.19 2.26 -3.01; O 165: 3.53 0.23 1.35", "about_this_form": ["The film doesn't go back once this defect is undone, so its changes include a lasting rearrangement."], "O": "atom 151", "is": "a hydroxyl's O", "neighbours_(and_how_many_O_each_metal_has)": "Zn at 2.12 Å (4 O), In at 2.13 Å (5 O), In at 2.25 Å (6 O); H at 1.023 Å", "from_the_defect_Å": 1.02, "in_the_perfect_film": "Zn at 1.93 Å (4 O), Zn at 2.12 Å (4 O), In at 2.12 Å (5 O), In at 2.24 Å (6 O)", "moved_from_there_Å": 0.15, "initial-state_shift_in_r²SCAN_eV": 0.84, "of_which_the_change_from_the_perfect_film_eV": 0.49, "absorption_in_the_perfect_film": {"cross-section_in_Mb_at_every_0.5_eV_from_528_eV": {"r²SCAN, whole hole": "0.00 0.00 0.00 0.00 0.00 0.02 0.07 0.18 0.37 0.67 0.95 1.10 1.14 0.89 0.58 0.54 0.66 0.77 0.82 0.77 0.67 0.58 0.55 0.55 0.52 0.45 0.41 0.37 0.34 0.32 0.31 0.33 0.37 0.38 0.36 0.40 0.42 0.40 0.41 0.44 0.45", "r²SCAN, half a hole": "0.00 0.00 0.00 0.00 0.02 0.05 0.12 0.23 0.38 0.59 0.83 1.16 1.29 0.97 0.72 0.71 0.82 0.96 0.99 0.91 0.80 0.71 0.72 0.74 0.67 0.57 0.50 0.45 0.41 0.37 0.37 0.42 0.43 0.40 0.43 0.46 0.44 0.46 0.49 0.52 0.49", "LAK, whole hole": "0.00 0.00 0.00 0.00 0.00 0.02 0.08 0.19 0.40 0.69 0.94 1.07 1.09 0.85 0.56 0.53 0.66 0.76 0.79 0.72 0.62 0.55 0.52 0.52 0.48 0.42 0.39 0.36 0.34 0.32 0.31 0.31 0.35 0.37 0.36 0.39 0.41 0.40 0.41 0.43 0.43"}, "peaks_in_eV_(and_Mb)": {"r²SCAN, whole hole": "533.8 (1.15), 537.0 (0.82)", "r²SCAN, half a hole": "533.9 (1.31), 536.8 (0.99), 539.4 (0.74)", "LAK, whole hole": "533.8 (1.11), 536.8 (0.79)"}, "edge_eV": {"r²SCAN, whole hole": 531.72, "r²SCAN, half a hole": 531.59, "LAK, whole hole": 531.66}, "mean_energy_eV": {"r²SCAN, whole hole": 538.43, "r²SCAN, half a hole": 538.55, "LAK, whole hole": 538.4}}, "absorption_with_the_defect": {"cross-section_in_Mb_at_every_0.5_eV_from_528_eV": {"r²SCAN, whole hole": "0.00 0.00 0.00 0.00 0.00 0.00 0.00 0.02 0.05 0.11 0.22 0.38 0.56 0.76 0.89 0.85 0.64 0.55 0.61 0.68 0.78 0.99 1.18 1.24 1.15 0.96 0.81 0.66 0.53 0.43 0.42 0.42 0.38 0.35 0.36 0.40 0.39 0.37 0.38 0.37 0.37", "r²SCAN, half a hole": "0.00 0.00 0.00 0.00 0.00 0.00 0.01 0.04 0.08 0.15 0.24 0.36 0.53 0.76 0.94 0.79 0.61 0.60 0.66 0.72 0.77 0.83 0.88 0.89 0.94 1.08 1.20 1.10 0.84 0.68 0.67 0.66 0.57 0.51 0.51 0.50 0.47 0.46 0.46 0.45 0.44", "LAK, whole hole": "0.00 0.00 0.00 0.00 0.00 0.00 0.00 0.01 0.05 0.10 0.20 0.35 0.52 0.73 0.91 0.93 0.70 0.54 0.60 0.68 0.80 1.00 1.15 1.17 1.09 0.90 0.74 0.63 0.52 0.43 0.40 0.42 0.40 0.35 0.35 0.39 0.39 0.38 0.38 0.37 0.36"}, "peaks_in_eV_(and_Mb)": {"r²SCAN, whole hole": "535.1 (0.91), 539.4 (1.24)", "r²SCAN, half a hole": "535.0 (0.94), 541.1 (1.20)", "LAK, whole hole": "535.3 (0.95), 539.4 (1.17)"}, "edge_eV": {"r²SCAN, whole hole": 533.09, "r²SCAN, half a hole": 533.03, "LAK, whole hole": 533.17}, "mean_energy_eV": {"r²SCAN, whole hole": 539.57, "r²SCAN, half a hole": 540.04, "LAK, whole hole": 539.57}}, "change_from_the_perfect_film_eV": {"edge": {"r²SCAN, whole hole": 1.37, "r²SCAN, half a hole": 1.44, "LAK, whole hole": 1.51}, "mean energy": {"r²SCAN, whole hole": 1.14, "r²SCAN, half a hole": 1.49, "LAK, whole hole": 1.17}}, "run_times": ["r²SCAN ground state, with core levels and field gradients, in VASP, 2 runs (168 to 169 atoms): 586 to 589 s each on 16 vCPUs (Intel Xeon).", "r²SCAN single point with a core hole, and its absorption at that density, in VASP, 2 runs (168 to 169 atoms): 1,981 to 2,350 s each on 16 vCPUs (AMD EPYC, Intel Xeon).", "r²SCAN single point with half a core hole, and its absorption at that density, in VASP, 2 runs (168 to 169 atoms): 1,917 to 2,578 s each on 16 vCPUs (AMD EPYC).", "LAK single point with a core hole, and its absorption at that density, in VASP, 2 runs (168 to 169 atoms): 1,533 to 1,615 s each on 16 vCPUs (Intel Xeon).", "LAK ground state, with core levels and field gradients, in VASP, 2 runs (168 to 169 atoms): 642 to 744 s each on 16 vCPUs (Intel Xeon)."]}